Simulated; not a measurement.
{"formula": "SrCaMgSbAs", "space_group": "Cmc2_1", "property": "Mössbauer parameters", "of": {"nucleus": "121Sb"}, "method": {"name": "r²SCAN+rVV10", "program": "dft", "known_error": "In our tests its isomer shifts missed 16 measured ones by 0.5 mm/s on average, and its quadrupole couplings missed 83 measured ones of various elements, three of them Sb's, by 10% in the median."}, "notes": ["The parameters are for atoms at rest. Velocities are for the γ ray of 37.13 keV. The coupling is eQVzz, for the ground level's tabulated quadrupole moment Q of −543 mb (Stone, IAEA, INDC(NDS)-0833, 2021).", "The isomer shift is against InSb, from the density at the nucleus by a straight line that is fitted to the measured shifts of 16 sites. In our tests that line put InSb itself at +0.47 mm/s, and not at zero. How well it ranks similar crystals hasn't been tested.", "Spin–orbit coupling is left out, which can move the gradients at and beside Sb. In our tests it moved some heavy elements' by next to nothing, and Bi's in Bi₂Se₃ by over half.", "Where the asymmetry is near 1, the signs and Vzz's axis say little.", "The remaining notes are on the crystal's structure and ground state.", "The gap in r²SCAN+rVV10 is typically 20 to 30% too narrow, by our tests."], "values": {"sites": {"Sb": {"isomer_shift_mm_per_s": 1.51, "quadrupole_coupling_mm_per_s": 4.93, "Vzz_1e21_V_per_m2": -11.2, "asymmetry": 0.92, "Vzz_axis": "along a"}}}, "structure": {"cell": {"a": 4.46, "b": 16.428, "c": 8.04}, "sites": [["Sr", "4a", 0, 0.0456, 0], ["Ca", "4a", 0, 0.2106, 0.3671], ["Mg", "4a", 0, 0.3988, 0.1557], ["Sb", "4a", 0, 0.432, 0.8004], ["As", "4a", 0, 0.1796, 0.7333]], "relaxed_in": "r²SCAN+rVV10", "starting_structure": "a calculated one from the Open Quantum Materials Database"}, "ground_state": {"method": "r²SCAN+rVV10", "program": "dft", "energy_above_hull_meV_per_atom": 41, "magnetic_order": "none"}, "notes_on_the_results": {"notes": ["By Löwdin's projections, Sb's valence shell holds 1.54 s and 4.31 p electrons, of which the p orbital along the axis of Vzz holds 1.45 electrons, and the two across it 1.43 each on average. These counts move charge from anions to cations, so they compare only between sites with like neighbours, and to about 0.03 electron. In our tests an imbalance of under 0.2 electron followed the gradient poorly. In a few test crystals an s electron was worth about −19 mm/s of shift, and a p electron +1."]}, "run_times": {"this_property": ["r²SCAN+rVV10 single point with electric field gradients (10 atoms, 144 k-points): 32 s on 4 vCPUs (AMD EPYC).", "r²SCAN+rVV10 single point (10 atoms, 144 k-points): 39 s on 4 vCPUs (AMD EPYC).", "Together these used 4.7 vCPU-minutes."]}}